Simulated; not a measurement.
{"formula": "AlCl5", "space_group": "Cm", "property": "spin–orbit splittings at the band edges", "method": {"name": "r²SCAN with spin–orbit coupling", "program": "dft", "known_error": "In our tests on 11 semiconductors with no atom heavier than tellurium, r²SCAN's split-off energies were typically 5% under the measured ones (in Carrier and Wei, arXiv:cond-mat/0403409), while its gaps are usually too narrow, and its spin splittings have had only one test against measurement (Sakano et al., arXiv:1205.3005)."}, "notes": ["The bands, and so the gap, were made self-consistent with spin–orbit coupling, with no atom moved.", "Coordinates of k are in the reciprocal axes of the conventional cell.", "The remaining notes are on the crystal's structure and ground state.", "The gap of a halide in r²SCAN+rVV10 is typically 25 to 35% too narrow, by our tests."], "structure": {"cell": {"a": 12.213, "b": 3.327, "c": 9.59, "beta": 123.11}, "sites": [["Al", "2a", 0, 0, 0], ["Cl", "2a", 0.0178, 0, 0.6158], ["Cl", "2a", 0.1737, 0, 1.0005], ["Cl", "2a", 0.3708, 0, 0.8114], ["Cl", "2a", 0.535, 0, 0.1894], ["Cl", "2a", 0.8793, 0, 0.3716]], "relaxed_in": "r²SCAN+rVV10", "starting_structure": "a calculated one from the Alexandria database"}, "values": {"r²SCAN_gap_without_the_coupling_eV": 2.06, "r²SCAN_gap_with_the_coupling_eV": 2.06, "valence_top_at": "Γ", "conduction_bottom_at": "zone-boundary point k = (0, 0, 0.5)", "valence_spin_splitting_meV": 0, "valence_spin_splitting_coefficient_α_eV_Å": "under 0.05", "conduction_spin_splitting_meV": 0, "conduction_spin_splitting_coefficient_α_eV_Å": "under 0.05"}, "ground_state": {"method": "r²SCAN+rVV10", "program": "dft", "energy_above_hull_meV_per_atom": 117, "magnetic_order": "none"}, "notes_on_the_results": {"notes": ["Without the coupling, neither edge is a threefold level that lies clear of the other bands, so no split-off energy is given.", "Spins at the valence edge: the band's two branches lie within 1 meV of each other. Near Γ they have no splitting that is linear in k, or one with a coefficient under 0.05 eV Å.", "Spins at the conduction edge: the band's two branches lie within 1 meV of each other. Near the zone-boundary point k = (0, 0, 0.5) they have no splitting that is linear in k, or one with a coefficient under 0.05 eV Å."]}, "run_times": {"this_property": ["r²SCAN single point, 2 runs (6 atoms): 7 s (81 k-points) and 13 s (240 k-points) on 4 vCPUs (Intel Xeon).", "r²SCAN single point with band energies, 3 runs (6 atoms, 81 k-points): from 10 s (bands at 10 k-points) to 15 s (bands at 133 k-points) on 4 vCPUs (Intel Xeon), summing to 37 s.", "r²SCAN+SOC single point with band energies (6 atoms, 81 k-points, with a search for the band edges over many further k-points): 6 s on 16 vCPUs (AMD EPYC).", "Together these used 5.4 vCPU-minutes."]}}